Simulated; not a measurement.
{"formula": "NbIrZn2", "space_group": "Pmmn", "property": "plasma frequency and Fermi velocity", "method": {"name": "r²SCAN", "program": "The DFT code and BoltzTraP2 26.3.1", "known_error": "In our tests on 28 metals, its plasma frequencies missed the measured ones by 13% in the median and were mostly too high, most of all in the magnets Fe and FeSn, at 1.7 and 2.6 times the measured."}, "notes": ["BoltzTraP2 interpolated the bands from 270 irreducible k-points. The sums over the Fermi surface are at 300 K, without spin–orbit coupling. The plasma frequency is Drude's, unscreened. All electrons are taken to have one mean free path λ, which isn't calculated. Correlations that make electrons heavier are left out."], "structure": {"origin_choice": 2, "cell": {"a": 4.275, "b": 5.445, "c": 5.233}, "sites": [["Nb", "2a", 0.25, 0.25, 0.0785], ["Ir", "2b", 0.25, 0.75, 0.1962], ["Zn", "4e", 0.25, 0.5082, 0.6318]], "relaxed_in": "r²SCAN", "starting_structure": "a calculated one from the Alexandria database"}, "values": {"plasma_frequency_eV": 3.29, "rms_fermi_velocity_1e5_m_per_s": 5.09, "resistivity_times_mean_free_path_1e-16_ohm_m2": 24.2, "lowest_plasma_frequency_eV": 2.94, "highest_plasma_frequency_eV": 3.74, "resistivity_times_mean_free_path_along_best_axis_1e-16_ohm_m2": 18.5, "resistivity_times_mean_free_path_along_worst_axis_1e-16_ohm_m2": 31.2}, "ground_state": {"method": "r²SCAN", "program": "dft", "energy_above_hull_meV_per_atom": 19, "magnetic_order": "none"}, "notes_on_the_results": {"notes": ["The plasma frequency is 3.74 eV along c, 3.16 along a and 2.94 along b, with a root mean square of 3.29. On their own k-mesh, these sums have 0.24 states per eV and atom at the Fermi level.", "The resistivity times λ is 18.5 × 10⁻¹⁶ Ω m² along c, 26.4 along a and 31.2 along b, with a harmonic mean of 24.2."]}, "run_times": {"this_property": ["r²SCAN single point with band energies (8 atoms, 384 k-points, bands at 116 k-points): 17 s on 4 vCPUs (Intel Xeon).", "r²SCAN single point with band energies, 2 runs (8 atoms, 384 k-points): 9 s (bands at 270 k-points) and 10 s (bands at 320 k-points) on 16 vCPUs (AMD EPYC).", "BoltzTraP2, band interpolation and Boltzmann transport, 2 runs (8 atoms, 4 bands): 5 s (116 irreducible k-points) and 6 s (270 irreducible k-points) on 4 vCPUs (AMD EPYC).", "Together these used 6.9 vCPU-minutes."]}}